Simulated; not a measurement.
{"formula": "ZnRhF5", "space_group": "C2/c", "property": "point defect", "of": {"defect": "interstitial Zn"}, "method": {"name": "r²SCAN supercell at one k-point, searched from several starting structures in PBEsol, relaxed in VASP, given its energies by single points in our DFT code, corrected for its size, and set against HSE06's band edges", "program": "VASP 6.6.1 for the supercells' structures, with our DFT code for their energies, our DFT code for the band edges and the permittivity, and pydefect 0.10.1 for the correction", "known_error": "This sort of defect wasn't checked systematically, but donors' levels deeper than 0.1 eV were 0.4 eV from measured ones on average, and anion vacancies' 0.6 eV; formation energies were 0.5 eV off for Schottky and Frenkel pairs, nearly all in halides, and a like calculation of neutral oxygen vacancies was 0.8 eV off. All those tests but the oxygen vacancies' had VASP's energies for the supercells, and not our DFT code's. The cells weren't relaxed again in our DFT code, which would usually change the energies only slightly. A capture's relaxation and emission peak are more sensitive to that."}, "notes": ["Charges from +2 to 0 were calculated, in a supercell of 70 atoms whose images lie 9.7 Å apart. There, at one mean-value k-point, away from Γ, VASP relaxed nine defect structures with PBEsol, and then, with r²SCAN, the best at each charge that the defect held. A relaxation stops, often at its first step in the second functional, once it is predicted to gain under 4 meV more in the first or 8 meV in the second, and that gain is counted. One that runs out of steps may have up to 50 meV left. The size correction (after Kumagai and Oba) uses a static permittivity of 5.1 to 12.5 by axis.", "Only its likeliest places were calculated, so a lower one may have been missed. Only the nearest neighbours are listed, so longer bonds may be left out. In such a compound of Rh, HSE06's gap may be too wide as well as too narrow, and the levels' depths err with it. The edges' error also passes into the formation energies of charged states, and of those with a shallow or localised carrier.", "The remaining notes are on the crystal's structure and ground state.", "In our tests on compounds of Rh, Ir, Pd, Pt or Au with oxygen or a halogen, the gap in r²SCAN was typically 30 to 50% narrower than HSE06's, which may itself be too wide."], "caution": "Some of these results are doubtful; see the notes after them.", "structure": {"cell": {"a": 8.333, "b": 6.293, "c": 7.351, "beta": 114.21}, "sites": [["Zn", "4e", 0, 0.4811, 0.25], ["Rh", "4a", 0, 0, 0], ["F", "4e", 0, 0.1179, 0.25], ["F", "8f", -0.035, 0.3059, 0.5337], ["F", "8f", 0.2482, 0.5662, 0.8546]], "relaxed_in": "r²SCAN", "starting_structure": "a calculated one from the Alexandria database"}, "values": {"host_band_gap_eV": 3.23, "stable_charges": [2, 1, 0], "further_charges_may_be_stable": true, "transition_levels": [{"charges": "+2/+1", "above_valence_band_eV": 1.91, "below_conduction_band_eV": 1.32, "kind": "electron localised at the defect"}, {"charges": "+1/0", "above_valence_band_eV": null, "below_conduction_band_eV": null}], "formation_energy_with_fermi_level_at_valence_band_top_eV": {"+2": null, "+1": 0.09, "0": null}, "formation_energy_with_fermi_level_in_mid_gap_eV": null, "growth_for_these_energies": {"favours_the_defect": "most", "chemical_potentials_from_elements_at_0_K_eV": {"Zn": -2.94}, "in_equilibrium_with": ["the phases into which the crystal would decompose, in its place", "elemental Rh", "solid RhF₃ from the Materials Project", "solid ZnF₂ from the Materials Project"]}, "opposite_growth": {"chemical_potentials_from_elements_at_0_K_eV": {"Zn": -5.07}, "in_equilibrium_with": ["the phases into which the crystal would decompose, in its place", "solid RhF₃ from the Materials Project", "solid ZnF₂ from the Materials Project", "solid ZnRhF₆ from the Materials Project"], "adds_to_formation_energy_eV": 2.13}, "unpaired_electrons": {"+2": 0, "+1": 1}, "capture_of_a_carrier": {"charge_before": 1, "captures": "hole", "zero_phonon_line_eV": 1.91, "relaxation_energy_eV": 0.8, "mean_phonon_energy_meV": 45, "huang_rhys_factor": 17.8, "classical_barrier_to_nonradiative_capture_eV": 0.38, "emission_peak_if_radiative_eV": 1.11, "emission_width_at_300_K_eV": 0.53}}, "ground_state": {"method": "r²SCAN", "program": "our DFT code", "energy_above_hull_meV_per_atom": 71, "magnetic_order": "none"}, "notes_on_the_results": {"notes": ["Aligned by the mean electrostatic potential, HSE06's valence-band top lies 1.28 eV below r²SCAN's, and its conduction-band bottom 0.65 eV above r²SCAN's, whose gap is 1.29 eV with the supercell's settings. Unless it is said below, a deep level stays put while those edges move, so its depth changes by that edge's shift.", "The formation energies and levels are from single points in our DFT code with r²SCAN, at the same k-point, on the structures that VASP relaxed: the perfect cell's and the defect's at charges of +2, +1 and 0, and also as the trapped electron distorts it. The elements' energies are our DFT code's too, as the chemical potentials are. The structures, the spins, the orbitals that decide which states count, the band masses and the relaxation that follows a capture are VASP's. So are r²SCAN's own gap and band edges above, and the energy by which the perfect crystal traps a carrier, which therefore compares only roughly with the energies here.", "At the level (+2/+1) the electron is localised on a single Rh (one with 6 F neighbours). Its energy is taken from the orbital that it fills, in the distorted cell with that orbital empty, since r²SCAN would spread it out, and moves with the conduction-band bottom from r²SCAN to HSE06. The level (+1/0) isn't given: a further electron may well be held like the one before it, but this method can't show how deeply. It isn't known whether the defect can turn negative.", "At a charge of +2, it has 5 F at 1.89 to 2.16 Å, and one Zn atom has moved 2.0 Å away from it. At a charge of +1 the defect has the localised electron. 64% of its orbital is on one Rh, with 7% on another Rh and 6% on one F nearby. The first Rh's 6 bonds to F, of 1.95 to 2.04 Å, lengthen by between 0.03 and 0.17 Å.", "These energies put the crystal 71 meV per atom above its competing phases of other formulas, so it is taken as level with them, which narrows the chemical potentials' range or fixes them. From its element at 0 K, whatever else that would form, it costs 2.94 eV less.", "At a charge of +1 the defect can capture a hole from the valence-band top, which frees 1.91 eV. The atoms then move, by 3.8 amu^½ Å in mass-weighted distance, and give 0.80 eV to phonons, so the emission peaks at 1.11 eV. Of that relaxation, 0.32 eV is the correction for the cell's size, mostly for the ions' polarisation beyond it. The motion and its forces are only those within the cell. By the forces that set off that motion, the phonons' mean energy is 45 meV, and so the Huang–Rhys factor is 18. That makes the band 0.45 eV wide at half its height in the cold, and 0.53 eV at 300 K. The two states' parabolas cross 0.38 eV up, which is the classical barrier to capture without light. Any error in HSE06's gap passes into these energies. Stiff modes rule the phonons' mean energy, so the Huang–Rhys factor is a lower bound. The hole is taken from its band's edge, though by this method it first traps itself in this crystal, by 0.76 eV, which would lower the zero-phonon line by as much. In our tests in GaN, this method's emission peaks were 0.15 to 0.9 eV too low.", "These further numbers aren't settled. A state at a charge of 0 isn't counted, since this method can't put a further, loosely held electron on the same footing as the trapped first one. If it is counted, then by r²SCAN's own states, at +2, +1 and 0, without the trapped one, (+1/0) lies 0.00 eV below the conduction-band bottom. A carrier in a wide orbital is counted from its band edge there, and moves with it from r²SCAN to HSE06. The energy of so spread an electron depends on the cell. At its one k-point, the perfect crystal's lowest empty level lies 0.03 eV above the conduction-band bottom.", "By this method an electron also traps itself in the perfect crystal, by 0.61 eV, so no more than the rest of its depth binds it to the defect.", "These numbers aren't settled, and are only for information. With the Fermi level at the valence-band top, the formation energy came out at 3.07 eV or less at a charge of 0. A bound isn't a run's energy, but that of the next charge with a weakly bound carrier added.", "F₂ is taken as no richer than at 1000 K and 1 bar, and all else is at 0 K. With the Fermi level near enough to the valence-band top its energy may be below zero, and if so it would form until it had pushed the Fermi level back. No growth is in equilibrium with so unstable a crystal. Its own atoms' chemical potentials are on average 0.07 eV higher than those that are used, and one element's may be many times that, which would shift the formation energies, but not the levels.", "At one or more charges, the potentials at the distant atoms, on which the correction for the supercell's size is aligned, disagree among themselves. So that correction is unusually uncertain there, and the values that it's likeliest to spoil aren't given.", "The remaining notes are on the crystal's structure and ground state.", "The crystal's relaxation moved far from the starting structure."]}, "run_times": {"this_property": ["Our DFT code, r²SCAN single point (14 atoms, 63 k-points): 5 s on 4 vCPUs (AMD EPYC).", "Our DFT code, HSE06 single point with band energies (14 atoms, 98 k-points, bands at 2 k-points): 72 s on 16 vCPUs (Intel Xeon).", "Our DFT code, r²SCAN single point with band energies (14 atoms, 128 k-points, bands at 4 k-points): 7 s on 4 vCPUs (AMD EPYC).", "Our DFT code, r²SCAN DFPT Γ-point phonons, permittivity and Born charges with their ground state (14 atoms, 147 k-points, further k-points of its own for the field's response): 86 s on 16 vCPUs (Intel Xeon).", "pydefect, finite-size charge corrections, 16 runs: 2 to 4 s each on 4 vCPUs, summing to 44 s.", "Our DFT code, r²SCAN single point, 5 runs (1 k-point): from 18 s (71 atoms, charged cell) to 37 s (71 atoms, spin-polarised, charged cell) on 4 vCPUs (Intel Xeon), summing to 1.8 min.", "Our DFT code, r²SCAN single point with band energies (14 atoms, 128 k-points, bands at 15 k-points): 14 s on 4 vCPUs (Intel Xeon).", "Its runs, timed or not, include those on the perfect crystal, and any on an element, but not those behind its hull of competing phases."]}}